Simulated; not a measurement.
{"formula": "LaYCu2As4", "space_group": "P4mm", "property": "orbital make-up of the electronic states", "method": {"name": "r²SCAN, with Löwdin's projections of the states", "program": "our DFT code", "known_error": "In our tests on 61 crystals, our DFT code and VASP agreed within 0.05 eV on a centre and 1 point on a share nine times in ten, but another choice of orbitals often changes a share by 10 to 60% of itself, and typically moves a centre by 0.1 eV, or by 0.3 for an early metal's d and 0.7 for a metal's p."}, "notes": ["Our DFT code projects the states on free atoms' orbitals, made orthogonal by Löwdin's method, and our own script averages over energy, so counts and shares are approximate.", "A shell's centre is the mean energy of the middle 80% of its filled states, over all its element's atoms, and its marks are the means around their 10% and 90% points. Its count includes its share of the bonds, so a formally empty shell has one too.", "Energies are from the Fermi level, and states are counted down to −12 eV, or −17 for La 5d, Y 4d, As 4s and As 4p. A shell may have gaps between its marks, so its centre is a mean and needn't be a level. Weight in a distant band can pull a mark far out, and the centre too.", "Densities of states are of both spins, and are converged to about 5%, except beside narrow peaks and in dips. Those at the Fermi level are averaged over about 0.1 eV, so beside a steep edge they take in its tail.", "The rest of the states lies in shells that aren't named, such as most elements' outer s, or in no orbital, as between the atoms. Most metals' empty p shells aren't projected on, so their neighbours' counts and shares take in part of that weight.", "The d shells of La and Y are wide enough to take in part of the neighbours' states, so their weight in the filled states and at the Fermi level can be too high.", "The f shell of La is empty in the free atom, so its count is mixed in from other states, and its weight in the filled states and at the Fermi level depends much on the projection."], "structure": {"cell": {"a": 3.945, "c": 10.17}, "sites": [["La", "1a", 0, 0, 0], ["Y", "1b", 0.5, 0.5, 0.4756], ["Cu", "2c", 0.5, 0, 0.7286], ["As", "1a", 0, 0, 0.5787], ["As", "1b", 0.5, 0.5, 0.8768], ["As", "2c", 0.5, 0, 0.2467]], "relaxed_in": "r²SCAN", "starting_structure": "a calculated one from the Open Quantum Materials Database"}, "values": {"filled_shells": {"La 5d": {"electrons_per_atom": 2.2, "centre_eV": null, "lower_mark_eV": null, "upper_mark_eV": -0.7}, "La 4f": {"electrons_per_atom": 0.2, "centre_eV": -1.73, "lower_mark_eV": -5.6, "upper_mark_eV": -0.3}, "Y 4d": {"electrons_per_atom": 2.1, "centre_eV": null, "lower_mark_eV": null, "upper_mark_eV": -0.7}, "Cu 3d": {"electrons_per_atom": 9.7, "centre_eV": -2.96, "lower_mark_eV": -4.2, "upper_mark_eV": -1.6}, "As 4s": {"electrons_per_atom": 1.6, "centre_eV": -10.89, "lower_mark_eV": -12.4, "upper_mark_eV": -6.3}, "As 4p": {"electrons_per_atom": 3.7, "centre_eV": -3.06, "lower_mark_eV": -5.9, "upper_mark_eV": -0.8}}, "states_at_the_fermi_level_per_eV_per_atom": 0.21, "mean_states_per_eV_per_atom_in_ranges_from_the_fermi_level": {"−1.5 to 0 eV": 0.59, "−0.3 to 0 eV": 0.23, "0 to 0.3 eV": 0.19, "0 to 1.5 eV": 0.16}, "shares_at_the_fermi_level_percent": {"As 4p": 58, "Cu 3d": 13, "La 5d": 9, "Y 4d": 8, "As 4s": 5, "La 4f": 3, "the rest": 3}, "states_at_the_fermi_level_per_eV_per_atom_of_its_element": {"La 5d": 0.15, "La 4f": 0.057, "Y 4d": 0.14, "Cu 3d": 0.11, "As 4s": 0.021, "As 4p": 0.25}}, "ground_state": {"method": "r²SCAN", "program": "our DFT code", "energy_above_hull_meV_per_atom": 7, "magnetic_order": "none"}, "notes_on_the_results": {"notes": ["Part of La 5d lies far down, among the s bands, which pull its lower mark down to −9.8 eV, and can pull its centre too, which comes out at −3.03 eV, so neither is given as a value.", "Part of Y 4d lies far down, among the s bands, which pull its lower mark down to −9.8 eV, and can pull its centre too, which comes out at −3.09 eV, so neither is given as a value.", "Within 1.5 eV of the Fermi level the density of states, per eV and atom and averaged over about 0.1 eV, is highest (0.97) at the lower end of that range. Within 1.5 eV of the Fermi level it is lowest (0.12) at +0.55 eV."]}, "run_times": {"this_property": ["Our DFT code, r²SCAN single point with density of states (8 atoms, 324 k-points, 2,023-point k-mesh for the density of states): 20 s on 16 vCPUs (AMD EPYC)."]}}